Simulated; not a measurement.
{"formula": "LiBS2O8", "space_group": "Pc", "property": "band gap", "method": {"name": "HSE06, without phonons or spin–orbit coupling, but for the values that name the coupling", "program": "dft"}, "notes": ["HSE06's band edges were sought on its k-mesh, at points where the ground state's bands lie at or near their edges, and where its own levels pointed to a narrower gap. So a place that symmetry doesn't fix is usually taken from those bands, and is only rough.", "Coordinates of k are in the reciprocal axes of the conventional cell."], "structure": {"cell": {"a": 7.663, "b": 9.401, "c": 8.484, "beta": 92.72}, "sites": [["Li", "2a", 0, 0.1244, 0], ["Li", "2a", 0.4849, 0.3319, 0.8343], ["B", "2a", 0.4963, 0.1469, 0.3625], ["B", "2a", 0.9812, 0.3981, 0.4844], ["S", "2a", 0.3356, 0.3768, 0.4791], ["S", "2a", 0.4091, 0.0576, 0.0633], ["S", "2a", 0.8484, 0.1612, 0.345], ["S", "2a", 0.8825, 0.3887, 0.787], ["O", "2a", 0.1537, 0.4283, 0.4249], ["O", "2a", 0.2267, 0.0334, 0.0269], ["O", "2a", 0.337, 0.3234, 0.6378], ["O", "2a", 0.3569, 0.2535, 0.3618], ["O", "2a", 0.447, 0.0417, 0.241], ["O", "2a", 0.4553, 0.4888, 0.4472], ["O", "2a", 0.4813, 0.1877, 0.0062], ["O", "2a", 0.5162, 0.0706, 0.5121], ["O", "2a", 0.6611, 0.2197, 0.3347], ["O", "2a", 0.7122, 0.3375, 0.738], ["O", "2a", 0.8501, 0.0149, 0.3923], ["O", "2a", 0.8539, 0.4764, 0.3837], ["O", "2a", 0.9271, 0.1965, 0.2002], ["O", "2a", 0.9371, 0.2459, 0.4815], ["O", "2a", 0.9779, 0.4489, 0.647], ["O", "2a", 0.9967, 0.2917, 0.8718]], "relaxed_in": "r²SCAN", "starting_structure": "a calculated one from the Materials Project"}, "values": {"band_gap_eV": 8.53, "gap_type": "indirect, but nearly direct", "valence_top_at": "near k = (0.33, 0.5, −0.33)", "conduction_bottom_at": "Γ", "least_direct_gap_eV": 8.54, "least_direct_gap_at": "Γ", "band_gap_with_spin_orbit_eV": 8.53}, "ground_state": {"method": "r²SCAN", "program": "dft", "energy_above_hull_meV_per_atom": 0, "band_gap_eV": 7.3, "magnetic_order": "none"}, "notes_on_the_results": {"notes": ["Spin–orbit coupling doesn't change the gap in r²SCAN on this structure, and so is taken not to change HSE06's."], "on_the_method": {"known_error": "In our tests on 19 crystals other than halides to which it gave over 6 eV, HSE06 missed the measured gap, mostly an edge of absorption, by 0.65 eV on average, and was usually too narrow."}}, "run_times": {"this_property": ["HSE06 single point with band energies (48 atoms, 12 k-points, bands at 7 k-points): 56 s on 16 vCPUs (AMD EPYC).", "r²SCAN+SOC single point with band energies (48 atoms, 16 k-points, with a search for the band edges over many further k-points): 4.1 min on 16 vCPUs (AMD EPYC).", "Together these used 81 vCPU-minutes.", "Of these, the runs added for a study of the band edges with spin–orbit coupling (methods run: r²SCAN+SOC) used 66 vCPU-minutes.", "A calculation may also rest on runs that weren't added for it."]}}